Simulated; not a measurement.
{"formula": "LaIrIn4", "space_group": "Pmma", "property": "plasma frequency and Fermi velocity", "method": {"name": "r²SCAN", "program": "The DFT code and BoltzTraP2 26.3.1", "known_error": "In our tests on 28 metals, its plasma frequencies missed the measured ones by 13% in the median and were mostly too high, most of all in the magnets Fe and FeSn, at 1.7 and 2.6 times the measured."}, "notes": ["BoltzTraP2 interpolated the bands from 2160 irreducible k-points. The sums over the Fermi surface are at 300 K, without spin–orbit coupling. The plasma frequency is Drude's, unscreened. All electrons are taken to have one mean free path λ, which isn't calculated. Correlations that make electrons heavier are left out."], "caution": "The crystal's structure or ground state is in some doubt; see the notes after the results.", "structure": {"cell": {"a": 8.455, "b": 4.455, "c": 7.519}, "sites": [["La", "2e", 0.25, 0, 0.3901], ["Ir", "2e", 0.25, 0, 0.7943], ["In", "2a", 0, 0, 0], ["In", "2f", 0.25, 0.5, 0.0566], ["In", "4j", 0.0643, 0.5, 0.6866]], "relaxed_in": "r²SCAN", "starting_structure": "a calculated one from the Alexandria database"}, "values": {"plasma_frequency_eV": 1.68, "rms_fermi_velocity_1e5_m_per_s": 3.18, "resistivity_times_mean_free_path_1e-16_ohm_m2": 64.7, "lowest_plasma_frequency_eV": 1.58, "highest_plasma_frequency_eV": 1.78, "resistivity_times_mean_free_path_along_best_axis_1e-16_ohm_m2": 60.1, "resistivity_times_mean_free_path_along_worst_axis_1e-16_ohm_m2": 68.7}, "ground_state": {"method": "r²SCAN", "program": "dft", "energy_above_hull_meV_per_atom": 30, "magnetic_order": "none"}, "notes_on_the_results": {"notes": ["The plasma frequency is 1.78 eV along c, 1.68 along b and 1.58 along a, with a root mean square of 1.68. On their own k-mesh, these sums have 0.25 states per eV and atom at the Fermi level.", "The resistivity times λ is 60.1 × 10⁻¹⁶ Ω m² along c, 65.9 along b and 68.7 along a, with a harmonic mean of 64.7.", "The remaining notes are on the crystal's structure and ground state.", "The crystal lies 30 meV per atom above another structure of this formula, one from Alexandria in space group Cmcm."]}, "run_times": {"this_property": ["r²SCAN single point with band energies, 10 runs (12 atoms, 168 k-points): from 10 s (bands at 140 k-points) to 59 s (bands at 1,080 k-points) on 16 vCPUs, summing to 4.8 min.", "BoltzTraP2, band interpolation and Boltzmann transport, 5 runs (12 atoms): from 3 s (7 bands, 60 irreducible k-points) to 33 s (7 bands, 2,160 irreducible k-points) on 4 vCPUs (AMD EPYC), summing to 53 s.", "Together these used 80 vCPU-minutes."]}}